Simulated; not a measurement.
{"formula": "Ta3Ru5B2", "space_group": "P4/mbm", "property": "surface energy and work function", "of": {"face": "(1 1 0)", "terminations": ["B, with TaRu2 at 0.73 Å beneath it as cut", "2 Ru, with Ta2Ru2B2 at 1.40 Å beneath it as cut"]}, "method": {"name": "r²SCAN on a slab", "program": "dft", "known_error": "In our r²SCAN tests, work functions were 0.2 eV too low on average and up to 0.7 (37 faces of 16 crystals), and five elements' mean surface energies within 21% of measurement; compounds' are untested."}, "notes": ["The surface stress is rough: in our test on one face of a metal, it went from 0.8 to 1.9 N/m with the mesh and the thickness.", "The cut breaks 35.2 Ta–Ru (2.62 to 2.94 Å), 15.1 Ru–Ru (2.73 to 3.05 Å), 10.1 Ta–B (2.84 Å), 5.0 Ru–B (2.20 Å) and 5.0 Ta–Ta (3.46 Å) bonds per nm², for the two new faces together.", "The slab's two sides differ, so its energy and stress are their means, and any pair of numbers is in the order of the terminations.", "The slab is bare and stoichiometric. A learned potential (PET-OMat) chose its cut and starting positions, from which r²SCAN relaxed it, with its middle held. A reconstruction may have been missed, and no other thickness was tried.", "The values leave out spin–orbit coupling."], "values": {"mean_surface_energy_J_per_m2": 3.19, "work_function_eV": [4.47, 4.01], "mean_tensile_surface_stress_averaged_over_directions_N_per_m": 1.7, "outer_atoms_move_out_from_slab_middle_A": [{"B": -0.34}, {"Ru": -0.21}]}, "structure": {"cell": {"a": 9.395, "c": 2.994}, "sites": [["Ta", "2a", 0, 0, 0], ["Ta", "4g", 0.1763, 0.6763, 0], ["Ru", "2c", 0, 0.5, 0.5], ["Ru", "8j", 0.0712, 0.2182, 0.5], ["B", "4g", 0.3787, 0.8787, 0]], "relaxed_in": "r²SCAN", "starting_structure": "a calculated one from the Materials Project", "slab": {"atoms": 40, "thickness_A": 13.3, "surface_cell": {"a": 2.99, "b": 13.29, "gamma": 90.0}}}, "ground_state": {"method": "r²SCAN", "program": "dft", "energy_above_hull_meV_per_atom": 0, "magnetic_order": "none"}, "notes_on_the_results": {"notes": ["Another cut of this face gives 3.1 J/m², as the mean of its two sides."]}, "run_times": {"this_property": ["The learned potential PET-OMat, first guess at the structure, which DFT may not use (20 atoms): 11 s on 4 vCPUs (Intel Xeon).", "The learned potential PET-OMat, screening and relaxations of candidate slabs, 3 runs (at most 112 atoms): from 34 s (1 face) to 2.7 min (9 faces) on 16 vCPUs (AMD EPYC), summing to 4.5 min.", "r²SCAN relaxation in a fixed cell, 2 runs (cell with vacuum): 7 s (40 atoms, 52 k-points, 6 steps) and 9 s (60 atoms, 26 k-points, 7 steps) on one H100 GPU.", "r²SCAN relaxation in a fixed cell, 3 runs (cell with vacuum): from 75 s (80 atoms, 21 k-points, 6 steps) to 4.9 min (60 atoms, 26 k-points, 6 steps) on 16 vCPUs, summing to 7.4 min.", "r²SCAN single point (40 atoms, 114 k-points, cell with vacuum): 4.5 min on 4 vCPUs (Intel Xeon 6975P-C).", "r²SCAN single point, 4 runs: from 24 s (20 atoms, 950 k-points) to 2.8 min (60 atoms, 57 k-points, cell with vacuum) on 16 vCPUs, summing to 6.8 min.", "r²SCAN single point (80 atoms, 50 k-points, cell with vacuum): 7 s on one H100 GPU.", "r²SCAN single point, 3 runs: from 1.7 min (20 atoms, 798 k-points) to 4.3 min (40 atoms, 500 k-points) on 4 vCPUs (Intel Xeon), summing to 8.3 min.", "Together these used 5.9 vCPU-hours and 22 s of an H100.", "These runs were for 5 cuts of its faces together."]}}